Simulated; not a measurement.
{"formula": "ScTi2Se4", "space_group": "C2/m", "property": "plasma frequency and Fermi velocity", "method": {"name": "r²SCAN", "program": "The DFT code and BoltzTraP2 26.3.1", "known_error": "In our tests on 28 metals, its plasma frequencies missed the measured ones by 13% in the median and were mostly too high, most of all in the magnets Fe and FeSn, at 1.7 and 2.6 times the measured."}, "notes": ["BoltzTraP2 interpolated the bands from 551 irreducible k-points. The sums over the Fermi surface are at 300 K, without spin–orbit coupling. The plasma frequency is Drude's, unscreened. All electrons are taken to have one mean free path λ, which isn't calculated. Correlations that make electrons heavier are left out.", "These are the figures of the magnetic order that is given, and can change much with that order.", "The remaining notes are on the crystal's structure and ground state.", "Without a U, r²SCAN can turn an insulating sulfide or selenide with moments into a metal, as r²SCAN did GaV₄S₈ in our tests, though most such metals had no gap in HSE06 either.", "r²SCAN can give a metal moments that are too large, or that the real one lacks, and can choose the wrong order."], "structure": {"cell": {"a": 13.939, "b": 3.698, "c": 6.466, "beta": 115.81}, "sites": [["Sc", "2a", 0, 0, 0], ["Ti", "4i", 0.2561, 0, 0.2948], ["Se", "4i", 0.1184, 0, 0.4578], ["Se", "4i", 0.3617, 0, 0.0204]], "relaxed_in": "r²SCAN", "starting_structure": "a calculated one from the Alexandria database"}, "values": {"plasma_frequency_eV": 1.42, "rms_fermi_velocity_1e5_m_per_s": 2.33, "resistivity_times_mean_free_path_1e-16_ohm_m2": 57.9, "lowest_plasma_frequency_eV": 0.48, "highest_plasma_frequency_eV": 2.32, "resistivity_times_mean_free_path_along_best_axis_1e-16_ohm_m2": 22.2, "resistivity_times_mean_free_path_along_worst_axis_1e-16_ohm_m2": 441}, "ground_state": {"method": "r²SCAN", "program": "dft", "energy_above_hull_meV_per_atom": 18, "magnetic_order": "antiferromagnetic"}, "notes_on_the_results": {"notes": ["The plasma frequency is 2.32 eV along b, 0.70 at 11° from the normal to the bc plane and 0.48 at 11° from c, with a root mean square of 1.42. On their own k-mesh, these sums have 0.31 states per eV and atom at the Fermi level.", "The resistivity times λ is 22.2 × 10⁻¹⁶ Ω m² along b, 224 at 9° from the normal to the bc plane and 441 at 9° from c, with a harmonic mean of 57.9."]}, "run_times": {"this_property": ["r²SCAN single point with band energies, 5 runs (14 atoms, 384 k-points, spin-polarised): from 39 s (bands at 88 k-points) to 2.0 min (bands at 551 k-points) on 16 vCPUs (AMD EPYC), summing to 7.3 min.", "BoltzTraP2, band interpolation and Boltzmann transport, 3 runs (14 atoms, 14 bands): from 3 s (88 irreducible k-points) to 5 s (551 irreducible k-points) on 4 vCPUs (AMD EPYC), summing to 11 s.", "Together these used 2.0 vCPU-hours."]}}